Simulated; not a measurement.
{"material": "amorphous Sb₂₇Ge₈Se₅₇Te₈", "nominal_atomic_percent": {"Ge": 8.0, "Sb": 27.0, "Se": 57.0, "Te": 8.0}, "how_its_cells_were_made": "A learned potential (a NEP) cooled 6 melts of about 100 atoms (starting temperature 1200 K) at 0.7 K/ps, under 0.3 GPa, and another, PET-MAD, annealed them. VASP, in r²SCAN+rVV10 without spin, then relaxed each glass's atoms and volume at 0 K. The melts were cooled under a load, which was chosen to bring six trial glasses near their measured densities. So fast a quench leaves more disorder than a real glass has, and the composition may really crystallise or unmix.", "cell": "Number 6 of 6. One cell's values scatter about the glass's.", "atoms_in_the_cell": {"Ge": 8, "Sb": 28, "Se": 58, "Te": 8}, "structure": {"method": "A learned potential's quench, last relaxed in r²SCAN+rVV10 by our DFT code.", "cubic_cell_side_angstrom": 14.788, "positions_angstrom": {"Ge": [[6.75, 12.06, 8.17], [0.87, 4.76, 1.1], [12.74, 13.72, 6.9], [4.86, 4.77, 9.98], [5.07, 3.87, 5.05], [1.42, 0.15, 10.1], [0.22, 1.21, 0.93], [11.7, 9.27, 14.7]], "Sb": [[8.73, 3.97, 2.68], [7.58, 4.42, 13.74], [0.87, 7.8, 9.33], [10.3, 1.44, 13.41], [2.94, 9.04, 12.27], [7.05, 7.12, 10.98], [12.44, 6.07, 2.21], [2.19, 12.67, 13.69], [3.35, 2.53, 12.49], [2.7, 3.13, 7.31], [6.79, 0.43, 12.61], [6.33, 8.18, 4.46], [4.43, 5.77, 2.13], [12.09, 5.75, 9.41], [9.17, 11.0, 10.51], [1.13, 13.59, 5.69], [13.23, 10.69, 3.34], [10.5, 8.25, 7.48], [13.18, 13.72, 13.64], [4.58, 0.16, 3.54], [4.74, 10.53, 0.55], [9.24, 14.56, 7.21], [7.77, 12.93, 4.72], [11.39, 1.95, 5.1], [14.59, 7.24, 13.31], [1.34, 11.45, 9.5], [9.86, 8.47, 3.46], [12.89, 2.15, 9.34]], "Se": [[5.39, 9.26, 13.16], [4.74, 2.42, 10.29], [5.23, 1.91, 14.16], [13.44, 4.22, 7.83], [8.44, 2.17, 11.61], [2.8, 4.51, 5.02], [14.55, 1.13, 13.42], [11.69, 3.55, 11.08], [2.38, 0.92, 4.64], [2.19, 10.35, 0.35], [9.97, 5.77, 7.78], [11.42, 14.33, 11.89], [2.99, 5.37, 8.63], [6.89, 5.43, 8.99], [5.56, 2.54, 3.11], [7.38, 14.23, 9.05], [12.44, 8.03, 4.09], [3.21, 11.56, 11.45], [8.42, 0.02, 14.59], [13.98, 11.73, 6.72], [14.7, 9.68, 10.87], [8.97, 6.13, 12.4], [6.01, 11.12, 3.9], [14.55, 13.28, 10.49], [10.81, 11.38, 14.09], [2.04, 2.69, 1.21], [3.15, 14.77, 11.79], [12.14, 7.93, 12.79], [3.47, 8.44, 9.84], [1.0, 13.84, 1.68], [4.59, 13.04, 14.6], [9.37, 1.54, 3.52], [9.73, 8.51, 10.02], [13.02, 7.93, 7.72], [2.53, 6.29, 0.37], [10.07, 2.23, 7.39], [4.11, 8.16, 3.11], [11.19, 13.55, 8.64], [13.79, 9.85, 0.92], [6.73, 5.55, 5.06], [8.49, 11.35, 6.69], [12.98, 1.88, 1.99], [9.86, 4.0, 0.33], [14.2, 13.47, 3.37], [5.85, 14.38, 5.77], [11.42, 14.07, 4.95], [4.96, 5.73, 12.15], [5.25, 2.64, 7.05], [14.63, 5.03, 3.23], [9.94, 11.04, 3.07], [0.31, 5.98, 11.1], [0.68, 2.35, 10.19], [10.05, 7.85, 0.94], [10.7, 5.14, 3.97], [14.33, 0.69, 6.82], [6.64, 10.74, 10.11], [13.98, 4.83, 14.22], [2.42, 11.57, 4.29]], "Te": [[6.76, 6.54, 0.82], [5.19, 8.53, 7.01], [11.62, 14.66, 1.14], [0.84, 9.67, 4.48], [8.51, 10.76, 13.22], [7.62, 10.68, 1.84], [4.63, 11.21, 6.81], [2.87, 14.02, 8.15]]}}, "density": {"method": "The volume that VASP's r²SCAN+rVV10 gave after the learned potential's quench.", "known_error": "It was about 4% under the measured density in 32 chalcogenide glasses and films.", "g_per_cm3": 4.93}, "thermal_conductivity": {"method": "Calculated by the harmonic theory of Allen and Feldman, in r²SCAN+rVV10 without spin, by our plane-wave PAW DFT code. That relaxed the cell's atoms again at its volume, to 0.003 eV/Å, and found its force constants by perturbation theory, at 300 eV and Γ. They were interpolated to 4×4×4 wavevectors. The long-ranged forces of the Born charges are left out in this cell, where the filled and empty levels at that k-point, which may be a defect's, lie within 0.5 eV, and the levels there are smeared by 0.05 eV. A mode's diffusivity sums its couplings to the others by the heat flux, and we gave that sum's delta function a Gaussian's standard deviation of 0.33 meV, which is four spacings of the lower half of the modes. The modes have Bose–Einstein statistics, and the structure is frozen at every temperature. Anharmonicity, the long free paths of sound waves, any electrons' heat and a film's interfaces are left out.", "known_error": "It usually reads low, and it failed its check on changes. For about 35 chalcogenide glasses and films at room temperature, it gave a median of about 0.75 of the measured value, and 0.6 to 1.15 for eight in ten. Most bulk selenides read about 0.7, as did Ge₂Sb₂Te₅, the best-measured film, while one laboratory's films and two Te-rich glasses mostly read high. It followed the changes among bulk Ge–Ga–Se glasses, but among like tellurides it did worse than assuming none. Other temperatures are unchecked, and many such glasses soften or crystallise below 600 K.", "at_300_k_w_per_m_k": 0.136, "along_x_y_and_z_at_300_k_w_per_m_k": [0.141, 0.137, 0.13], "by_temperature_w_per_m_k": {"100 K": 0.126, "150 K": 0.132, "200 K": 0.134, "250 K": 0.136, "300 K": 0.136, "400 K": 0.137, "500 K": 0.137, "600 K": 0.138}}, "run_times": ["r²SCAN+rVV10 relaxation, perturbation theory and Allen–Feldman sums in our DFT code (102 atoms): 2,434 s on 16 vCPUs (AMD EPYC)."]}